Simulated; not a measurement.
{"formula": "InAlN2", "space_group": "Pmc2_1", "property": "point defect", "of": {"defect": "Sn on In's site"}, "method": {"name": "HSE06 supercell at one k-point, with the atoms held where r²SCAN left them after a search in PBEsol, and corrected for its size", "program": "VASP 6.6.1, with our DFT code for the band gap and the permittivities, and pydefect 0.10.1 for the correction", "known_error": "Twenty donors' levels were 0.13 eV from measured ones on average, but the eight deeper than 0.1 eV were 0.3 off and the worst 1.2."}, "notes": ["Charges from +1 to −1 were calculated, in a supercell of 64 atoms whose images lie 10.3 Å apart. There, at one mean-value k-point, away from Γ, VASP relaxed nine defect structures with PBEsol, and then, with r²SCAN, the best at each charge that the defect held. A relaxation stops, often at its first step in the second functional, once it is predicted to gain under 4 meV more in the first or 8 meV in the second, and that gain is counted. One that runs out of steps may have up to 50 meV left. The size correction (after Kumagai and Oba) uses a static permittivity of 9.6 to 11.0 by axis.", "Only the nearest neighbours are listed, so longer bonds may be left out.", "The remaining notes are on the crystal's structure and ground state.", "The gap in r²SCAN is typically 20 to 30% too narrow, by our tests."], "caution": "Some of these results are doubtful; see the notes after them.", "structure": {"cell": {"a": 3.294, "b": 5.771, "c": 5.372}, "sites": [["In", "2a", 0, 0.176, 0], ["Al", "2b", 0.5, 0.3394, 0.4984], ["N", "2a", 0, 0.1893, 0.5937], ["N", "2b", 0.5, 0.3659, 0.1484]], "relaxed_in": "r²SCAN", "starting_structure": "an ordered model of a disordered alloy, made by putting other elements into a structure from the Materials Project or the Crystallography Open Database and relaxing it with the learned potential PET-OMat"}, "values": {"host_band_gap_eV": 2.5, "stable_charges": [1, 0], "transition_levels": [{"charges": "+1/0", "above_valence_band_eV": 2.48, "below_conduction_band_eV": 0.03, "kind": "shallow donor"}]}, "ground_state": {"method": "r²SCAN", "program": "our DFT code", "energy_above_hull_meV_per_atom": 39, "magnetic_order": "none"}, "notes_on_the_results": {"notes": ["VASP then ran HSE06 on two of the defect's structures and on the perfect cell, with the atoms held. Those are the states that were stable in r²SCAN or might become so, and the hybrid hasn't tested any other charge. The valence-band top is the perfect cell's highest level, moved by r²SCAN's step from its k-point to the true top, and the gap of 2.5 eV is HSE06's by our DFT code.", "As the Fermi level rises through the gap, the defect's charge goes from +1 to 0. (+1/0) is shallow: no deeper state of its electron was found, and a hydrogen-like model with a calculated band mass of 0.21 free-electron masses binds it by roughly 0.028 eV. No negative state was found to be stable in the gap.", "Counting from the valence-band top, the study from r²SCAN's energies, in the same gap, has (+1/0) shallow, about 0.028 eV from the conduction-band bottom by a hydrogen-like model.", "At a charge of +1, it has 4 N at 2.07 to 2.12 Å, where In had 4 N at 2.13 to 2.18 Å.", "In HSE06 some of the charge is in a band at a charge of 0, so that state is left out.", "At a charge of −1 the extra electrons spread widely from each of the search's usual starting structures that settled in PBEsol, whose conduction band lies too low. So four distorted starting structures were relaxed again at a k-point where that band lies 0.91 eV higher. The lowest structure that kept those electrons localised was relaxed in r²SCAN at the usual k-point, and kept them there too.", "These further numbers aren't settled. A state at a charge of 0 isn't counted, since some of the charge is in a band. If it is counted, then by HSE06's own states, at +1 and 0, (+1/0) lies 0.53 eV inside the conduction band. The energy of so spread an electron depends on the cell. At its one k-point, the perfect crystal's lowest empty level lies 0.95 eV above the conduction-band bottom, and the electron gains up to 0.16 eV by exchange with itself.", "A shallow level's depth isn't the hybrid's own, since the model takes its mass and permittivity from the study in r²SCAN. HSE06 often makes so wide a gap too narrow, by a few tenths of an eV or, in the widest, by over 2 eV, so levels may lie further from one edge or both than is given, and one just inside the true gap may be missed.", "The remaining notes are on the crystal's structure and ground state.", "Another structure of this formula, one from the Materials Project in space group Pna2_1, lies 26 meV per atom below the crystal."]}, "run_times": {"this_property": ["Our DFT code, r²SCAN single point (8 atoms, 90 k-points): 6 s on 4 vCPUs (AMD EPYC).", "Our DFT code, HSE06 single point with band energies (8 atoms, 108 k-points, bands at 2 k-points): 31 s on 16 vCPUs (AMD EPYC).", "Our DFT code, r²SCAN single point with band energies (8 atoms, 250 k-points, bands at 4 k-points): 8 s on 4 vCPUs (AMD EPYC).", "Our DFT code, r²SCAN DFPT Γ-point phonons, permittivity and Born charges with their ground state (8 atoms, 144 k-points, further k-points of its own for the field's response): 22 s on 16 vCPUs (AMD EPYC).", "pydefect, finite-size charge corrections, 10 runs: 2 to 3 s each on 4 vCPUs (AMD EPYC), summing to 22 s.", "Its runs, timed or not, include those on the perfect crystal, and the semilocal search for the defect's structures."]}}